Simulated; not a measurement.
{"formula": "Sr2Cu4AgGe3", "space_group": "P-4m2", "property": "optical response and colour of a metal", "method": {"name": "r²SCAN", "program": "dft", "known_error": "In our tests on 21 metals, its reflectance near 633 nm missed the measured one by 4 percentage points in the median, but by 19 to 28 in copper, TiN and AuAl₂, and in an earlier test by 38 in VN."}, "notes": ["The spectrum is that of independent particles, without local fields or spin–orbit coupling. The free electrons' damping isn't calculated, but taken as 0.1 eV. The transitions between bands are smeared by 0.1 eV, and their lifetimes, which would smooth peaks and dips, are left out.", "A reflectance is a flat surface's at normal incidence, and the colour is that of its mirror reflection in daylight. They and ε are means over polarisations. The film is free-standing and has that mean ε, and the sunlight is AM1.5G. The sphere is far smaller than the wavelength, and a value for a range is a mean over photon energy.", "r²SCAN puts the filled d bands of Cu too high, so any transitions from them begin too low, in a true metal by some tenths of an eV.", "The lowest plasmon is taken as the first energy at which ε₁ rises through zero with an ε₂ under 2, or under 5 if that zero is sharp. The strongest peak of energy loss can lie far higher. Over 8 eV ε₁ often grazes zero, so the plasmon can be many eV wide, and another zero could have counted. Its energy hasn't been tested against measurement."], "structure": {"cell": {"a": 4.32, "c": 10.041}, "sites": [["Sr", "2g", 0, 0.5, 0.244], ["Cu", "1a", 0, 0, 0], ["Cu", "1b", 0.5, 0.5, 0], ["Cu", "2g", 0, 0.5, 0.6335], ["Ag", "1c", 0.5, 0.5, 0.5], ["Ge", "1d", 0, 0, 0.5], ["Ge", "2g", 0, 0.5, 0.8761]], "relaxed_in": "r²SCAN", "starting_structure": "a calculated one from the Alexandria database"}, "values": {"unscreened_plasma_energy_of_free_electrons_eV": 4.36, "least_unscreened_plasma_energy_over_polarisations_eV": 2.65, "polarisation_of_plasmon_and_onset": "across c", "lowest_plasmon_eV": 13.1, "interband_onset_eV": null, "reflectance_percent": {"450 nm": 49, "550 nm": 54, "633 nm": 60, "650 nm": 60}, "permittivity_at_633_nm": {"ε1": -6.4, "ε2": 13}, "interband_ε2": {"0.5 eV": 80, "0.75 eV": 38, "1 eV": 25, "1.25 eV": 23, "1.5 eV": 18, "2 eV": 12, "3 eV": 8.1, "5 eV": 6.4}, "plasmonic_quality_−ε1/ε2_at_633_nm": 0.49, "colour_CIELAB": {"L*": 79, "a*": 1, "b*": 7, "C*": 7}, "sunlight_absorbed_by_an_opaque_piece_percent": 39, "daylight_through_a_10_nm_film_percent": 37, "width_of_hyperbolic_range_eV": 0.0, "absorption_of_a_small_sphere_in_water_um2_per_um3": {"400 to 700 nm": 27, "700 to 1350 nm": 6.4}, "mean_interband_ε2_from_800_to_2500_nm": 32}, "ground_state": {"method": "r²SCAN", "program": "dft", "energy_above_hull_meV_per_atom": 63, "magnetic_order": "none"}, "notes_on_the_results": {"notes": ["The free electrons' plasma energy is 4.36 eV (5.0 across c and 2.6 along c). The plasmon is given for light polarised across c, where the crystal conducts best. That polarisation's ε₁ first rises through zero at 2.55 eV, but with an ε₂ of 12 that is too damped to count as a plasmon. The lowest zero that is sharp, or has little loss, is the plasmon at 13.10 eV.", "For light polarised across c, the ε₂ of the transitions between bands is already over 1 at 0.3 eV, the lowest energy that is looked at, so no onset is given. A clear window, in which it stays under 1 just above the plasmon, is looked for only where the plasmon lies under 5 eV.", "At 633 nm, by axis, ε is −3.1 + 14i across c and −13 + 10i along c. Depending on the polarisation, it reflects 53% across c and 73% along c, a contrast of 20 points.", "Between 0.5 and 5 eV, a small sphere of it in water absorbs with its most prominent peak at 2.77 eV, where its cross-section for each volume is 39 μm² per μm³ and ε is −2.4 + 3.8i for the polarisation that absorbs most. By 5 eV that cross-section has risen further, to 75. The sphere's plasmon needs ε₁ near −3.5 and a small ε₂.", "From 3.06 eV to 4.41 eV, ε₁ is negative for one polarisation and positive for another, and that is the widest of several such stretches. But to count as hyperbolic it has to be larger in size than ε₂ in both, and no such range is 0.05 eV wide. Within that stretch it comes nearest at 3.88 eV, where ε is −1.7 + 7.9i across c and 3.0 + 7.8i along c."]}, "run_times": {"this_property": ["r²SCAN single point with independent-particle optics (10 atoms, 294 k-points, 147-point k-mesh for the optics, 146 bands, k·p interpolation between the k-points): 74 s on 4 vCPUs (AMD EPYC)."]}}